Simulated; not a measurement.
{"series": "on hydroxylated monoclinic ZrO₂(-111), with 4.5 bridging OH per nm²: first ZrL₄ binds at O–H and loses L as HL; and in this step the radical OH replaces the grafted group's L, which leaves as a radical", "what_changes": "the ligand L", "about": "These values are gathered from the members' own records, and the series may have further members that aren't given here. A pair of members is compared in the methods that have both. The methods disagree on it if two put it in opposite orders, each by more than any stated margin, and it's otherwise too close to tell if one is within that margin. Signs are counted likewise. A percentage is null where the mean size is within the margin. Agreement between methods doesn't show that they're right.", "quantities": [{"quantity": "the reaction energy, in eV", "methods_and_checks": ["Plane-wave PAW DFT on slabs in the DFT code, with no zero-point terms. A learned potential proposed the structures, r²SCAN+rVV10 converged them, and any other method is a single point on those. This sort of step hasn't been checked against measurements. Where 17 of our saddles' energies from the gas were set against experiments, mostly for small molecules on silicon and metals, r²SCAN+rVV10 was off by 0.38 eV on average (70% of their mean size), and too low in 16. On the same structures the error was 0.30 eV (55%) in rev-vdW-DF2, 0.28 eV (51%) in RPBE. RPBE has no dispersion term, so can put a state that dispersion binds, as it does a large adsorbed molecule, far too high. The methods' agreement is therefore also counted without it."], "members": [{"member": "NEtMe", "note": "Its own record lists a doubt.", "r²SCAN+rVV10": -1.93, "HSE06-D3(BJ)": -1.76, "rev-vdW-DF2": -2.03, "RPBE": -3.08, "ωB97M-V": -1.77}, {"member": "NMe₂", "r²SCAN+rVV10": -1.92, "HSE06-D3(BJ)": -1.76, "rev-vdW-DF2": -1.96, "RPBE": -2.52, "ωB97M-V": -1.8}], "agreement": {"margin": 0.03, "all methods but RPBE": {"on_each_member's_sign": {"agree": 2, "disagree": 0}, "on_each_pair's_order": {"agree": 0, "disagree": 0, "too_close_to_tell": 1}}, "all methods": {"on_each_member's_sign": {"agree": 2, "disagree": 0}, "on_each_pair's_order": {"agree": 0, "disagree": 0, "too_close_to_tell": 1}}, "HSE06-D3(BJ) against r²SCAN+rVV10": {"on_each_member's_sign": {"agree": 2, "disagree": 0}, "on_each_pair's_order": {"agree": 0, "disagree": 0, "too_close_to_tell": 1}, "mean_difference": 0.165, "mean_absolute_difference_as_percent_of_the_mean_size": 8.6, "mean_absolute_difference_in_changes_between_members_as_percent_of_their_mean_size": null}, "rev-vdW-DF2 against r²SCAN+rVV10": {"on_each_member's_sign": {"agree": 2, "disagree": 0}, "on_each_pair's_order": {"agree": 0, "disagree": 0, "too_close_to_tell": 1}, "mean_difference": -0.07, "mean_absolute_difference_as_percent_of_the_mean_size": 3.6, "mean_absolute_difference_in_changes_between_members_as_percent_of_their_mean_size": null}, "ωB97M-V against r²SCAN+rVV10": {"on_each_member's_sign": {"agree": 2, "disagree": 0}, "on_each_pair's_order": {"agree": 0, "disagree": 0, "too_close_to_tell": 1}, "mean_difference": 0.14, "mean_absolute_difference_as_percent_of_the_mean_size": 7.3, "mean_absolute_difference_in_changes_between_members_as_percent_of_their_mean_size": null}, "RPBE against r²SCAN+rVV10": {"on_each_member's_sign": {"agree": 2, "disagree": 0}, "on_each_pair's_order": {"agree": 0, "disagree": 0, "too_close_to_tell": 1}, "mean_difference": -0.875, "mean_absolute_difference_as_percent_of_the_mean_size": 45.5, "mean_absolute_difference_in_changes_between_members_as_percent_of_their_mean_size": null}}}]}